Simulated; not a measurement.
{"material": "Bi(0001) on YVO₄(110) (zircon structure)", "family": "metal films on oxides and halides", "design": {"metal": "Bi(0001)", "substrate": "YVO4(110)"}, "interface": "Bi(0001) on YVO₄(110) (zircon structure)", "metal_structure": "α-arsenic", "model": "A clean film on a clean face, at 0 K. It is strained to a common cell with at least six of its atoms to a layer, and never to a smaller one or a multiple of that, even where the two lattices match, so it usually meets the face at many different sites. The work of adhesion is the work to part them, or twice the metal's surface energy if that is less. The contact angle follows from it by the Young–Dupré equation.", "method": "r²SCAN+rVV10 with PAW at 450 eV, in the DFT code. The learned potential PET-MAD searched for the face's reconstruction and the film's placing, and DFT relaxed the lowest that it found, with the ceramic's lower half held and the film's outer layers rigid. There is no dipole correction. Each material's crystal and surface energy, and an insulator's band edges, were calculated once beforehand, and aren't among this design's timed runs.", "check_against_measurements": {"summary": "The work of adhesion was compared with published wetting, mostly read at second hand (Harding 1970, Ogino 1973, Li 1992, Gladkikh 2015, and others). Nearly all is of liquid drops, whose works were divided by 0.78, the median ratio of the liquids' measured tensions to the calculated surface energies. On 46 pairs, changes were 0.73 J/m² off, against 0.84 for predicting none, but changes of substrate alone were no better than predicting none, and Fe, Co and Ni on silica came out about 1 J/m² too low. So the least change is supported only for a change of metal. A single contact angle, fitted to all pairs, does better, at 0.60. Pairs that reacted in the laboratory were left out, though some are allowed here, such as Ti on MgO. The angle was not scored, and the height and the barrier are unchecked. Three pairs that were found later, on Y₂O₃ and BaTiO₃, were missed by 0.4 to 0.6 J/m², and leave those figures nearly as they are. Only 16 of the listed crystals were compared, so the rest are unchecked, as are films of Sb, Bi and compounds.", "properties": {"work of adhesion": {"bar": "missed, with an error in a change of 0.73 J/m² where at most 0.45 was allowed, and 73% of signs right where 80% were needed", "least_change_taken_as_resolved": "0.8 J/m²"}}, "failed": {"a work of adhesion's change between two substrates": "an error in a change of 0.68 J/m², against a bar of 0.45 and 0.60 for predicting no change"}}, "warnings": ["A barrier below about 1 eV may be no barrier at all, since r²SCAN's Fermi level stops near its own conduction edge, which lies up to 0.8 eV below HSE06's.", "There is no Hubbard U, and no spin unless the metal is a magnet, so electrons that pass to the oxide's cations are poorly described.", "There is no spin–orbit coupling, which weakens the bonds of metallic bismuth, and lowers the conduction edge of a compound of lead or bismuth."], "work_of_adhesion_J_per_m2": 0.25, "work_to_part_J_per_m2": 0.25, "work_to_part_before_sides_relax_J_per_m2": 0.27, "work_to_part_by_PET_MAD_J_per_m2": 0.18, "given_back_as_sides_relax_J_per_m2": {"film": 0.01, "ceramic": 0.01}, "contact_angle_degrees": 101, "metal_surface_energy_J_per_m2": 0.31, "ceramic_surface_energy_mean_of_both_faces_J_per_m2": 1.07, "first_layer_above_highest_ceramic_atom_angstrom": 2.73, "first_layer_to_nearest_ceramic_atom": {"Bi–O": {"least_angstrom": 2.95, "mean_angstrom": 3.35, "film_atoms": 7, "film_atoms_near_the_least": 3, "near_means_within_angstrom": 0.35}, "Bi–Y": {"least_angstrom": 3.85, "mean_angstrom": 4.42, "film_atoms": 7, "film_atoms_near_the_least": 1, "near_means_within_angstrom": 0.35}, "Bi–V": {"least_angstrom": 3.87, "mean_angstrom": 4.33, "film_atoms": 7, "film_atoms_near_the_least": 3, "near_means_within_angstrom": 0.35}}, "in_the_top_angstrom_of_a_cell_of_the_bare_face": "2 O and 1 V", "area_angstrom2": 126.0, "film_principal_strains": [0.0488, -0.03], "angle_as_laid_between_film_shortest_in_plane_bond_and_face_shortest_repeat_degrees": 19.3, "k_mesh": [3, 3, 1], "electron_barrier_with_HSE06_edges_eV": 0.39, "ceramic_HSE06_gap_on_its_mesh_eV": 4.5, "barrier_range_over_the_middle_atoms_eV": 0.22, "barrier_definition": "The bulk's HSE06 conduction edge, lined up on the electrostatic potential at the slab's middle atoms, less the slab's r²SCAN+rVV10 Fermi level. The range is the span of those atoms' line-ups. That span is between single sites of a thin, relaxed slab, and isn't the mean's error. In 173 test designs the innermost atoms alone moved the mean by at most about 0.25 eV.", "bulk_HSE06_and_r2SCAN_edges_seconds_on_16_CPUs": 278, "crystals": ["YVO₄ is indexed in I41/amd, with a = 7.105 Å, c = 6.272 Å, as DFT relaxed it. It started from the Crystallography Open Database's entry 9009764, which PET-MAD relaxed first.", "Bi is indexed in R-3m, with a = 4.521 Å, c = 12.034 Å, as DFT relaxed it. It started from the Crystallography Open Database's entry 9009658, which PET-MAD relaxed first."], "structure_relaxed_by_PET_MAD": {"cell_angstrom": [[11.844, 0.0, 0.0], [-5.202, 10.641, 0.0], [0.0, 0.0, 33.066]], "elements": ["O", "O", "O", "O", "O", "O", "O", "O", "Y", "Y", "Y", "Y", "V", "V", "V", "V", "O", "O", "O", "O", "O", "O", "O", "O", "O", "O", "O", "O", "O", "O", "O", "O", "Y", "Y", "Y", "Y", "V", "V", "V", "V", "O", "O", "O", "O", "O", "O", "O", "O", "O", "O", "O", "O", "O", "O", "O", "O", "Y", "Y", "Y", "Y", "V", "V", "V", "V", "O", "O", "O", "O", "O", "O", "O", "O", "O", "O", "O", "O", "O", "O", "O", "O", "Y", "Y", "Y", "Y", "V", "V", "V", "V", "O", "O", "O", "O", "O", "O", "O", "O", "Bi", "Bi", "Bi", "Bi", "Bi", "Bi", "Bi", "Bi", "Bi", "Bi", "Bi", "Bi", "Bi", "Bi", "Bi", "Bi", "Bi", "Bi", "Bi", "Bi", "Bi", "Bi", "Bi", "Bi", "Bi", "Bi", "Bi", "Bi", "Bi", "Bi", "Bi", "Bi", "Bi", "Bi", "Bi", "Bi", "Bi", "Bi", "Bi", "Bi", "Bi", "Bi"], "positions_angstrom": [[2.979, 1.452, 5.5], [0.378, 6.772, 5.5], [8.901, 1.452, 5.5], [6.3, 6.772, 5.5], [0.339, 3.871, 5.501], [-2.262, 9.192, 5.501], [6.261, 3.871, 5.501], [3.66, 9.192, 5.501], [10.542, 2.661, 6.578], [7.941, 7.982, 6.578], [4.62, 2.661, 6.578], [2.019, 7.982, 6.578], [2.958, 0.002, 6.372], [0.357, 5.322, 6.372], [8.88, 0.002, 6.372], [6.279, 5.322, 6.372], [4.383, 0.364, 7.326], [1.782, 5.684, 7.326], [10.305, 0.364, 7.326], [7.704, 5.684, 7.326], [-1.069, 4.96, 7.323], [-3.67, 10.28, 7.323], [4.853, 4.96, 7.323], [2.252, 10.28, 7.323], [0.273, 2.24, 8.087], [-2.328, 7.56, 8.087], [6.195, 2.24, 8.087], [3.594, 7.56, 8.087], [3.044, 3.082, 8.085], [0.442, 8.402, 8.085], [8.966, 3.082, 8.085], [6.364, 8.402, 8.085], [11.842, 0.0, 8.95], [9.241, 5.32, 8.95], [5.92, 0.0, 8.95], [3.319, 5.32, 8.95], [1.659, 2.66, 9.0], [-0.942, 7.98, 9.0], [7.581, 2.66, 9.0], [4.98, 7.98, 9.0], [1.87, 1.245, 9.915], [-0.731, 6.565, 9.915], [7.792, 1.245, 9.915], [5.191, 6.565, 9.915], [1.451, 4.076, 9.915], [-1.15, 9.396, 9.915], [7.373, 4.076, 9.915], [4.772, 9.396, 9.915], [-1.507, 4.065, 10.576], [-4.092, 9.379, 10.583], [4.418, 4.077, 10.594], [1.814, 9.399, 10.617], [4.825, 1.252, 10.578], [2.211, 6.579, 10.595], [10.747, 1.24, 10.603], [8.152, 6.562, 10.612], [2.968, -0.008, 11.514], [0.349, 5.325, 11.52], [8.875, -0.007, 11.538], [6.283, 5.322, 11.53], [10.531, 2.66, 11.497], [7.941, 7.979, 11.515], [4.63, 2.66, 11.494], [2.016, 7.981, 11.523], [0.062, 3.102, 12.425], [-2.53, 8.408, 12.453], [6.018, 3.087, 12.408], [3.408, 8.398, 12.44], [3.254, 2.227, 12.422], [0.636, 7.557, 12.452], [9.143, 2.232, 12.412], [6.542, 7.559, 12.42], [1.906, 4.957, 13.174], [-0.694, 10.266, 13.184], [7.809, 4.96, 13.227], [5.209, 10.264, 13.232], [1.403, 0.383, 13.143], [-1.196, 5.69, 13.183], [7.35, 0.362, 13.248], [4.745, 5.682, 13.227], [1.655, 2.659, 13.856], [-0.948, 7.983, 13.928], [7.575, 2.654, 13.896], [4.984, 7.971, 13.917], [11.861, -0.007, 14.127], [9.25, 5.307, 14.15], [5.896, 0.017, 14.163], [3.307, 5.32, 14.147], [3.272, 3.86, 15.047], [0.661, 9.237, 15.104], [9.258, 3.844, 15.028], [6.721, 9.189, 15.002], [0.046, 1.447, 15.038], [-2.567, 6.733, 15.083], [5.871, 1.494, 15.016], [3.291, 6.757, 15.046], [9.622, 9.733, 17.644], [11.581, 2.194, 17.744], [12.787, 6.736, 17.679], [19.134, 0.633, 17.769], [15.979, 3.684, 17.77], [17.107, 8.199, 17.734], [8.436, 5.185, 17.828], [10.258, 7.243, 19.294], [7.069, 10.255, 19.221], [13.415, 4.213, 19.302], [14.557, 8.708, 19.295], [16.562, 1.082, 19.297], [17.732, 5.704, 19.398], [9.057, 2.636, 19.393], [7.461, 7.542, 21.942], [9.485, -0.059, 21.942], [10.639, 4.502, 21.942], [11.794, 9.062, 21.942], [13.818, 1.461, 21.942], [14.972, 6.022, 21.942], [18.151, 2.982, 21.942], [9.29, 9.569, 23.555], [11.314, 1.968, 23.555], [12.468, 6.528, 23.555], [18.825, 0.448, 23.555], [15.647, 3.488, 23.555], [16.802, 8.049, 23.555], [8.136, 5.008, 23.555], [9.965, 7.035, 25.953], [6.786, 10.075, 25.953], [13.143, 3.995, 25.953], [14.298, 8.555, 25.953], [16.322, 0.955, 25.953], [17.476, 5.515, 25.953], [8.81, 2.475, 25.953], [7.461, 7.542, 27.566], [9.485, -0.059, 27.566], [10.639, 4.502, 27.566], [11.794, 9.062, 27.566], [13.818, 1.461, 27.566], [14.972, 6.022, 27.566], [18.151, 2.982, 27.566]]}, "structure_relaxed_by_DFT": {"cell_angstrom": [[11.844, 0.0, 0.0], [-5.202, 10.641, 0.0], [0.0, 0.0, 33.066]], "elements": ["O", "O", "O", "O", "O", "O", "O", "O", "Y", "Y", "Y", "Y", "V", "V", "V", "V", "O", "O", "O", "O", "O", "O", "O", "O", "O", "O", "O", "O", "O", "O", "O", "O", "Y", "Y", "Y", "Y", "V", "V", "V", "V", "O", "O", "O", "O", "O", "O", "O", "O", "O", "O", "O", "O", "O", "O", "O", "O", "Y", "Y", "Y", "Y", "V", "V", "V", "V", "O", "O", "O", "O", "O", "O", "O", "O", "O", "O", "O", "O", "O", "O", "O", "O", "Y", "Y", "Y", "Y", "V", "V", "V", "V", "O", "O", "O", "O", "O", "O", "O", "O", "Bi", "Bi", "Bi", "Bi", "Bi", "Bi", "Bi", "Bi", "Bi", "Bi", "Bi", "Bi", "Bi", "Bi", "Bi", "Bi", "Bi", "Bi", "Bi", "Bi", "Bi", "Bi", "Bi", "Bi", "Bi", "Bi", "Bi", "Bi", "Bi", "Bi", "Bi", "Bi", "Bi", "Bi", "Bi", "Bi", "Bi", "Bi", "Bi", "Bi", "Bi", "Bi"], "positions_angstrom": [[2.979, 1.452, 5.5], [0.378, 6.772, 5.5], [8.901, 1.452, 5.5], [6.3, 6.772, 5.5], [0.339, 3.871, 5.501], [-2.262, 9.192, 5.501], [6.261, 3.871, 5.501], [3.66, 9.192, 5.501], [10.542, 2.661, 6.578], [7.941, 7.982, 6.578], [4.62, 2.661, 6.578], [2.019, 7.982, 6.578], [2.958, 0.002, 6.372], [0.357, 5.322, 6.372], [8.88, 0.002, 6.372], [6.279, 5.322, 6.372], [4.383, 0.364, 7.326], [1.782, 5.684, 7.326], [10.305, 0.364, 7.326], [7.704, 5.684, 7.326], [-1.069, 4.96, 7.323], [-3.67, 10.28, 7.323], [4.853, 4.96, 7.323], [2.252, 10.28, 7.323], [0.273, 2.24, 8.087], [-2.328, 7.56, 8.087], [6.195, 2.24, 8.087], [3.594, 7.56, 8.087], [3.044, 3.082, 8.085], [0.442, 8.402, 8.085], [8.966, 3.082, 8.085], [6.364, 8.402, 8.085], [11.842, 0.0, 8.95], [9.241, 5.32, 8.95], [5.92, 0.0, 8.95], [3.319, 5.32, 8.95], [1.659, 2.66, 9.0], [-0.942, 7.98, 9.0], [7.581, 2.66, 9.0], [4.98, 7.98, 9.0], [1.87, 1.245, 9.915], [-0.731, 6.565, 9.915], [7.792, 1.245, 9.915], [5.191, 6.565, 9.915], [1.451, 4.076, 9.915], [-1.15, 9.396, 9.915], [7.373, 4.076, 9.915], [4.772, 9.396, 9.915], [-1.512, 4.063, 10.545], [-4.1, 9.376, 10.551], [4.416, 4.074, 10.559], [1.812, 9.395, 10.582], [4.829, 1.254, 10.542], [2.214, 6.58, 10.559], [10.746, 1.242, 10.565], [8.149, 6.565, 10.575], [2.969, -0.008, 11.509], [0.351, 5.323, 11.515], [8.876, -0.009, 11.539], [6.282, 5.322, 11.529], [10.529, 2.658, 11.476], [7.938, 7.978, 11.495], [4.629, 2.659, 11.473], [2.016, 7.979, 11.502], [0.061, 3.092, 12.402], [-2.526, 8.401, 12.424], [6.016, 3.084, 12.39], [3.407, 8.391, 12.422], [3.25, 2.224, 12.396], [0.636, 7.555, 12.43], [9.143, 2.227, 12.393], [6.544, 7.556, 12.407], [1.902, 4.945, 13.121], [-0.698, 10.259, 13.143], [7.813, 4.947, 13.179], [5.196, 10.257, 13.199], [1.399, 0.374, 13.082], [-1.19, 5.69, 13.139], [7.342, 0.362, 13.194], [4.747, 5.68, 13.182], [1.654, 2.645, 13.858], [-0.949, 7.979, 13.931], [7.577, 2.652, 13.897], [4.982, 7.964, 13.935], [11.867, -0.026, 14.077], [9.256, 5.299, 14.102], [5.896, 0.012, 14.118], [3.303, 5.306, 14.093], [3.269, 3.846, 14.971], [0.668, 9.233, 15.046], [9.274, 3.837, 14.964], [6.732, 9.168, 14.938], [0.07, 1.409, 14.992], [-2.571, 6.722, 15.023], [5.863, 1.484, 14.959], [3.279, 6.733, 14.995], [9.544, 9.726, 17.681], [11.497, 2.197, 17.807], [12.709, 6.697, 17.681], [19.118, 0.616, 17.8], [15.945, 3.637, 17.813], [17.043, 8.174, 17.769], [8.338, 5.152, 17.864], [10.188, 7.21, 19.33], [7.005, 10.235, 19.298], [13.355, 4.188, 19.356], [14.487, 8.667, 19.336], [16.525, 1.047, 19.352], [17.653, 5.676, 19.466], [8.984, 2.621, 19.484], [7.495, 7.562, 21.871], [9.519, -0.038, 21.871], [10.673, 4.522, 21.871], [11.828, 9.082, 21.871], [13.852, 1.482, 21.871], [15.006, 6.042, 21.871], [18.185, 3.002, 21.871], [9.324, 9.589, 23.484], [11.348, 1.988, 23.484], [12.503, 6.549, 23.484], [18.859, 0.468, 23.484], [15.681, 3.508, 23.484], [16.836, 8.069, 23.484], [8.17, 5.029, 23.484], [9.999, 7.055, 25.882], [6.82, 10.096, 25.882], [13.177, 4.015, 25.882], [14.332, 8.576, 25.882], [16.356, 0.975, 25.882], [17.51, 5.535, 25.882], [8.844, 2.495, 25.882], [7.495, 7.562, 27.495], [9.519, -0.038, 27.495], [10.673, 4.522, 27.495], [11.828, 9.082, 27.495], [13.852, 1.482, 27.495], [15.006, 6.042, 27.495], [18.185, 3.002, 27.495]]}, "run_times": ["search of a film's placings with PET-MAD (138 atoms): 71 s on 16 vCPUs (Intel Xeon).", "r²SCAN+rVV10 relaxation of a slab, 5 runs (42 to 138 atoms): 39 to 337 s each on 16 vCPUs (AMD EPYC, Intel Xeon).", "r²SCAN+rVV10 levels of a slab (138 atoms): 212 s on 16 vCPUs (AMD EPYC)."]}